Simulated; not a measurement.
{"material": "amorphous SiO₂/largely crystalline HfO₂ with an oxide layer of 75% V and 25% Sr", "family": "dipole layers between amorphous silica and largely crystalline hafnia", "design": {"dopant": "V", "codopant": "Sr", "share": 25}, "added_cations_1e14_per_cm2": {"Sr": 1.81, "V": 5.44}, "method": "Learned potentials made this structure. NEP89 quenched the two films, and PET-MAD relaxed them, and then, with every mass set to 25 u, melted the middle of the stack at 5000 K, held it at 3200 K for 4.5 ps, cooled it to 1400 K in 9 ps and then to 100 K, and relaxed it. r²SCAN at 500 eV (PAW, Γ point, dipole correction) then relaxed it for up to 12 steps, towards 0.12 eV/Å. Atoms tagged 0 stayed where the potentials put them, and those tagged 2 moved as one body. The undoped stacks' and crystalline oxides' values were calculated beforehand in the DFT code, with the same PAW files. A threshold shift is the vacuum step of a blank, which is the same stack with a layer of HfO₂, less this stack's.", "check_against_measurements": "This method missed its check: for six elements, differences between mean shifts were 0.32 V off, where 0.25 was allowed and predicting no change gives 0.44. That supports a large change's direction, and not its size. The other quantities are unchecked. Measured with Sr alone, in other stacks: the most negative of five caps of unknown dose (Kirsch et al., Applied Physics Letters, 2008), whose shifts were 0.25 to 0.6 V in size (Sivasubramani et al., VLSI Symposium 2007). No measured shift was compared for V.", "limits": "There is no silicon channel, gate metal or fixed charge, and the layer was put at the interface by hand. The potentials have no explicit long-range electrostatics. PET-MAD's energies favour large dipoles more than r²SCAN's do, so it probably exaggerates differences between layers. The slab's free faces can set its gap. The melt's height is fixed by an assumed volume for each oxide, which the added thickness mostly repeats.", "note": "This is one small glass. Its step scatters from glass to glass by 0.6 to 1.2 V, depending on the layer, so only the mean of many is a prediction. A state's shares are as the DFT code divides it among the atoms, and another division would give other shares.", "zero_of_the_shifts": "The blank only adds HfO₂ to HfO₂, which should shift nothing, yet its vacuum step lies 0.26 ± 0.05 V from that of the stack with no layer, for an unknown cause. So the zero of these shifts is unsure by about that much, and those from the blank were mostly more negative than the measured ones.", "threshold_shift_of_all_cells_V": {"mean": -0.378, "standard_error": 0.071, "cells": 126, "mean_from_the_stack_with_no_layer": -0.111}, "r2SCAN": {"vacuum_step_hafnia_less_silica_eV": -2.15, "slab_gap_eV": 1.052, "highest_filled_state_shares": {"O": 0.95, "Si": 0.05, "Hf": 0.0, "V": 0.0, "Sr": 0.0}, "lowest_empty_state_shares": {"O": 0.23, "Si": 0.0, "Hf": 0.03, "V": 0.74, "Sr": 0.0}, "threshold_shift_V": 0.733, "largest_force_left_eV_per_angstrom": 0.095, "dopants": {"Sr": {"effective_coordination_number": 5.89, "oxygen_bond_angstrom": 2.631, "share_of_its_oxygens_on_Si": 0.38, "share_of_its_oxygens_on_Hf": 0.46}, "V": {"effective_coordination_number": 3.98, "oxygen_bond_angstrom": 1.734, "share_of_its_oxygens_on_Si": 0.16, "share_of_its_oxygens_on_Hf": 0.64}}, "Si_O_Si_bridges": 46, "oxygens_on_one_Si": 5, "O_O_bonds": 0}, "structure_from_the_learned_potentials": {"cell_angstrom": [10.5, 10.5, 30.0], "elements": "O O O O O O Si O O O O O Si Si O O Si O O Si O O Si Si O O O Si O Si Si O O O O O Si O O O Si O O Si Si Si O Si Si Si Si Si O O Si Si O O O O O Si O O Si O O O O O O O Hf O Hf Hf O Hf Hf Hf O Hf O O O O O O O Hf Hf O Hf Hf O O O O Hf O O O Hf O O O O Hf O O O O O Hf O O O Hf Hf Hf O Hf O O O Hf Hf O O O O O O O O O O Hf Hf O O O Hf O V O O O O O V Sr O V V V O O O O O O O O O O V O Sr", "tags": "1101110100001111010000111111010101100110101000101111100111111001100000012111212122221221212121112122112121121112211121111222212211221222212111221111111111111111111111111", "positions_angstrom": [[0.03, 4.458, 13.555], [8.785, 10.148, 15.349], [5.738, 10.232, 6.392], [3.412, 2.139, 15.915], [3.751, 3.053, 11.619], [4.348, 0.534, 10.951], [6.43, 6.566, 7.62], [2.761, 4.966, 10.177], [1.25, 0.537, 7.505], [0.655, 1.933, 5.384], [3.642, 8.702, 6.83], [6.142, 5.999, 9.142], [9.072, 3.703, 13.426], [5.43, 7.28, 10.112], [10.08, 1.312, 9.158], [5.947, 9.587, 12.686], [0.728, 7.141, 8.021], [2.22, 2.22, 9.522], [9.621, 7.134, 5.474], [8.644, 1.46, 8.359], [10.139, 5.967, 7.778], [3.02, 0.403, 5.712], [3.825, 2.717, 13.223], [9.616, 10.002, 12.068], [6.821, 7.336, 13.705], [8.757, 0.544, 11.214], [8.044, 4.904, 13.771], [2.513, 3.389, 10.6], [0.461, 9.756, 5.279], [7.062, 8.362, 12.424], [0.999, 1.764, 8.541], [5.32, 9.016, 9.932], [2.16, 6.698, 7.368], [0.861, 7.429, 9.582], [6.544, 1.62, 11.855], [4.944, 6.432, 6.905], [1.363, 0.512, 5.888], [7.805, 2.28, 9.525], [8.586, 8.862, 12.572], [7.773, 0.113, 8.133], [4.087, 10.048, 9.695], [8.379, 9.39, 5.962], [2.305, 2.974, 13.767], [7.14, 9.61, 7.02], [4.124, 10.233, 6.769], [3.674, 7.267, 7.541], [6.67, 2.821, 15.929], [10.28, 2.947, 6.369], [3.018, 6.098, 11.339], [7.692, 6.245, 14.642], [1.51, 8.521, 10.563], [7.957, 1.945, 11.118], [1.157, 3.481, 11.488], [0.056, 8.493, 7.425], [9.87, 8.713, 5.973], [5.377, 0.553, 12.185], [0.331, 9.345, 11.261], [2.268, 7.531, 11.607], [9.124, 2.448, 14.442], [8.785, 6.88, 15.55], [2.512, 5.381, 12.78], [9.252, 5.818, 6.422], [8.962, 2.128, 6.907], [6.817, 7.545, 11.081], [1.457, 4.104, 12.954], [9.746, 4.379, 5.778], [3.961, 7.389, 9.136], [6.796, 8.162, 7.683], [7.65, 5.815, 6.827], [4.055, 0.388, 8.263], [0.745, 3.134, 7.685], [2.534, 9.557, 9.885], [5.151, 6.703, 23.191], [8.664, 6.928, 21.03], [5.223, 0.67, 19.156], [2.801, 0.199, 16.414], [5.15, 2.819, 24.664], [6.98, 8.421, 20.605], [3.4, 4.115, 24.294], [1.379, 0.37, 19.373], [1.651, 2.819, 24.666], [6.902, 9.366, 24.292], [10.401, 0.336, 22.906], [6.9, 2.865, 22.71], [8.954, 1.691, 16.953], [5.153, 8.071, 24.662], [5.15, 0.011, 24.716], [10.166, 6.991, 18.89], [3.399, 2.864, 22.709], [1.452, 5.648, 19.119], [3.401, 9.365, 24.292], [10.082, 9.683, 19.082], [6.898, 4.115, 24.294], [10.431, 3.126, 20.616], [0.797, 0.413, 15.71], [1.63, 4.24, 20.752], [3.401, 0.337, 22.902], [6.336, 5.632, 15.451], [8.649, 6.701, 23.192], [10.404, 8.115, 22.705], [4.079, 2.565, 18.849], [8.588, 4.186, 20.786], [10.401, 9.363, 24.293], [1.64, 1.76, 20.985], [3.402, 5.588, 22.905], [4.469, 1.228, 13.397], [5.374, 9.622, 20.615], [1.65, 6.701, 23.19], [3.379, 0.109, 19.792], [8.745, 9.534, 21.101], [10.336, 4.493, 19.101], [8.651, 8.07, 24.663], [8.65, 0.012, 24.721], [8.564, 5.606, 19.263], [1.986, 9.468, 17.839], [5.2, 7.14, 21.08], [10.402, 2.863, 22.712], [6.757, 3.253, 20.622], [10.406, 8.162, 20.564], [3.466, 3.37, 20.649], [1.911, 4.155, 17.396], [5.152, 1.452, 23.191], [3.402, 8.114, 22.707], [1.65, 5.261, 24.717], [5.15, 5.261, 24.719], [5.165, 6.008, 19.438], [1.651, 1.451, 23.194], [8.652, 2.82, 24.667], [7.324, 10.17, 19.145], [3.776, 7.765, 18.975], [8.647, 5.261, 24.72], [6.899, 5.587, 22.904], [1.557, 6.902, 20.837], [6.904, 8.116, 22.706], [1.65, 8.069, 24.661], [6.903, 0.339, 22.904], [1.652, 0.01, 24.719], [3.476, 8.783, 20.678], [10.4, 4.115, 24.296], [4.582, 6.53, 11.437], [4.791, 3.814, 13.989], [1.502, 9.425, 20.843], [8.653, 1.452, 23.195], [10.398, 5.587, 22.906], [5.58, 4.083, 15.541], [5.212, 1.845, 21.015], [1.794, 6.807, 17.305], [6.685, 4.738, 19.158], [3.418, 5.09, 19.292], [8.474, 4.294, 17.46], [9.821, 0.815, 14.931], [10.16, 8.43, 16.708], [4.384, 6.943, 16.672], [3.118, 7.851, 17.214], [8.763, 0.281, 19.849], [3.05, 2.973, 17.369], [6.904, 2.166, 18.807], [10.116, 1.554, 19.366], [10.286, 0.302, 13.301], [4.585, 0.082, 17.394], [6.974, 7.207, 19.042], [2.006, 1.573, 17.848], [4.549, 4.249, 16.806], [3.031, 8.814, 15.616], [8.413, 1.588, 21.057], [8.679, 3.145, 11.942], [7.816, 2.771, 17.339], [5.132, 4.462, 21.018], [4.332, 7.207, 14.176]]}, "structure_after_r2SCAN": {"cell_angstrom": [10.5, 10.5, 30.0], "elements": "O O O O O O Si O O O O O Si Si O O Si O O Si O O Si Si O O O Si O Si Si O O O O O Si O O O Si O O Si Si Si O Si Si Si Si Si O O Si Si O O O O O Si O O Si O O O O O O O Hf O Hf Hf O Hf Hf Hf O Hf O O O O O O O Hf Hf O Hf Hf O O O O Hf O O O Hf O O O O Hf O O O O O Hf O O O Hf Hf Hf O Hf O O O Hf Hf O O O O O O O O O O Hf Hf O O O Hf O V O O O O O V Sr O V V V O O O O O O O O O O V O Sr", "tags": "1101110100001111010000111111010101100110101000101111100111111001100000012111212122221221212121112122112121121112211121111222212211221222212111221111111111111111111111111", "positions_angstrom": [[-0.037, 4.434, 13.578], [8.565, 10.123, 15.269], [5.738, 10.232, 6.392], [3.147, 2.083, 15.934], [3.696, 3.08, 11.594], [4.377, 0.568, 10.921], [6.43, 6.566, 7.62], [2.701, 5.005, 10.171], [1.25, 0.537, 7.505], [0.655, 1.933, 5.384], [3.642, 8.702, 6.83], [6.142, 5.999, 9.142], [8.996, 3.707, 13.443], [5.409, 7.269, 10.117], [10.08, 1.307, 9.155], [5.964, 9.635, 12.672], [0.728, 7.141, 8.021], [2.208, 2.228, 9.524], [9.621, 7.134, 5.474], [8.644, 1.46, 8.359], [10.139, 5.967, 7.778], [3.02, 0.403, 5.712], [3.74, 2.706, 13.178], [9.577, 10.012, 12.059], [6.747, 7.356, 13.717], [8.709, 0.548, 11.208], [7.953, 4.901, 13.79], [2.458, 3.425, 10.575], [0.461, 9.756, 5.279], [7.033, 8.37, 12.424], [0.999, 1.764, 8.541], [5.314, 9.008, 9.936], [2.16, 6.698, 7.368], [0.867, 7.455, 9.579], [6.531, 1.689, 11.862], [4.944, 6.432, 6.905], [1.363, 0.512, 5.888], [7.81, 2.303, 9.515], [8.572, 8.838, 12.547], [7.773, 0.113, 8.133], [4.096, 10.053, 9.693], [8.379, 9.39, 5.962], [2.215, 2.934, 13.708], [7.14, 9.61, 7.02], [4.124, 10.233, 6.769], [3.674, 7.267, 7.541], [6.428, 2.74, 15.905], [10.28, 2.947, 6.369], [2.967, 6.114, 11.353], [7.549, 6.222, 14.657], [1.496, 8.548, 10.572], [7.945, 1.973, 11.109], [1.094, 3.51, 11.454], [0.056, 8.493, 7.425], [9.87, 8.713, 5.973], [5.384, 0.598, 12.169], [0.324, 9.387, 11.272], [2.232, 7.554, 11.633], [8.986, 2.454, 14.468], [8.597, 6.832, 15.634], [2.433, 5.382, 12.78], [9.252, 5.818, 6.422], [8.962, 2.128, 6.907], [6.777, 7.528, 11.104], [1.379, 4.1, 12.933], [9.746, 4.379, 5.778], [3.961, 7.389, 9.136], [6.796, 8.162, 7.683], [7.65, 5.815, 6.827], [4.055, 0.388, 8.263], [0.745, 3.134, 7.685], [2.543, 9.575, 9.921], [4.858, 6.637, 23.205], [8.37, 6.857, 21.039], [4.958, 0.611, 19.182], [2.565, 0.146, 16.461], [4.857, 2.753, 24.678], [6.702, 8.347, 20.613], [3.107, 4.049, 24.308], [1.118, 0.282, 19.392], [1.358, 2.753, 24.68], [6.609, 9.3, 24.306], [10.108, 0.27, 22.92], [6.607, 2.799, 22.724], [8.687, 1.587, 16.957], [4.86, 8.005, 24.676], [4.857, -0.055, 24.73], [9.89, 6.896, 18.902], [3.106, 2.798, 22.723], [1.155, 5.546, 19.102], [3.108, 9.299, 24.306], [9.804, 9.586, 19.109], [6.605, 4.049, 24.308], [10.136, 3.03, 20.621], [0.564, 0.356, 15.776], [1.335, 4.145, 20.732], [3.108, 0.271, 22.916], [6.163, 5.63, 15.435], [8.356, 6.635, 23.206], [10.111, 8.049, 22.719], [3.85, 2.516, 18.859], [8.305, 4.112, 20.8], [10.108, 9.297, 24.307], [1.35, 1.677, 21.009], [3.109, 5.522, 22.919], [4.435, 1.246, 13.369], [5.119, 9.571, 20.632], [1.357, 6.635, 23.204], [3.112, 0.058, 19.841], [8.471, 9.463, 21.133], [10.043, 4.382, 19.093], [8.358, 8.004, 24.677], [8.357, -0.054, 24.735], [8.284, 5.516, 19.267], [1.735, 9.414, 17.868], [4.913, 7.088, 21.097], [10.108, 2.797, 22.726], [6.465, 3.201, 20.639], [10.137, 8.063, 20.58], [3.182, 3.297, 20.658], [1.654, 4.095, 17.376], [4.859, 1.386, 23.205], [3.109, 8.048, 22.721], [1.357, 5.195, 24.731], [4.857, 5.195, 24.732], [4.867, 5.942, 19.456], [1.357, 1.385, 23.207], [8.359, 2.754, 24.68], [7.071, 10.11, 19.142], [3.5, 7.706, 19.012], [8.354, 5.195, 24.734], [6.606, 5.521, 22.918], [1.244, 6.786, 20.862], [6.611, 8.05, 22.72], [1.357, 8.003, 24.675], [6.61, 0.273, 22.918], [1.358, -0.056, 24.733], [3.225, 8.729, 20.707], [10.106, 4.049, 24.31], [4.536, 6.528, 11.443], [4.648, 3.812, 14.001], [1.237, 9.326, 20.85], [8.36, 1.386, 23.209], [10.105, 5.521, 22.92], [5.401, 4.069, 15.555], [4.926, 1.791, 21.039], [1.542, 6.762, 17.332], [6.396, 4.681, 19.193], [3.13, 5.008, 19.298], [8.166, 4.196, 17.486], [9.629, 0.792, 14.931], [9.927, 8.411, 16.736], [4.162, 6.868, 16.734], [2.884, 7.784, 17.233], [8.502, 0.193, 19.874], [2.808, 2.92, 17.383], [6.624, 2.106, 18.813], [9.841, 1.46, 19.366], [10.194, 0.327, 13.318], [4.337, 0.01, 17.433], [6.674, 7.149, 19.053], [1.773, 1.532, 17.91], [4.338, 4.201, 16.8], [2.832, 8.759, 15.659], [8.148, 1.516, 21.066], [8.672, 3.162, 11.944], [7.539, 2.66, 17.335], [4.832, 4.407, 21.036], [4.258, 7.236, 14.212]]}, "run_times": ["melt and quench of 2 cells with the learned potential PET-MAD, 64 runs (169 atoms): 2,301 to 7,429 s each on 4 vCPUs (AMD EPYC, Intel Xeon).", "r²SCAN relaxation, 128 runs (169 atoms): 111 to 795 s each on 16 vCPUs (AMD EPYC, Intel Xeon).", "HSE06 single point, 4 runs (169 atoms): 723 to 1,147 s each on 16 vCPUs (AMD EPYC, Intel Xeon)."]}